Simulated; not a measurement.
{"formula": "Sc3ZnN", "space_group": "Imma", "property": "electron–phonon coupling and superconductivity", "method": {"name": "An attempt at harmonic phonons and their coupling to the electrons by linear response in r²SCAN, without spin–orbit coupling", "program": "dft", "known_error": "In our tests, several metals that have been made had an imaginary phonon in PBEsol, and of the 48 that didn't, three had one in r²SCAN."}, "caution": "The crystal's structure or ground state is in some doubt; see the notes after the results.", "structure": {"cell": {"a": 6.21, "b": 8.728, "c": 6.176}, "sites": [["Sc", "4e", 0, 0.25, 0.0558], ["Sc", "8g", 0.25, 0.5282, 0.25], ["Zn", "4e", 0, 0.25, 0.5043], ["N", "4a", 0, 0, 0]], "relaxed_in": "r²SCAN", "starting_structure": "a calculated one from the Alexandria database"}, "values": {"electron_phonon_coupling_lambda": null, "superconducting_temperature_K": null}, "ground_state": {"method": "r²SCAN", "program": "dft", "energy_above_hull_meV_per_atom": 0, "magnetic_order": "none"}, "notes_on_the_results": {"notes": ["No value is given. In r²SCAN it has an imaginary harmonic phonon, of 3.0i meV at Γ, but the energy's curvature along that mode is only −0.097 eV/Å². That is small enough to be an error of the meshes or the functional. In that phonon, Sc has 100% of the atoms' mean square displacement. That displacement is 50% along a and 50% along c. Of the mean square motion between Sc and its nearest neighbours (N), nearly all is across the bonds. There were 2 runs, in which the phonons' mesh, the k-points and the Fermi surface's mesh stood for supercells of the following widths. At 12, 37 and 86 Å, a calculated phonon was imaginary, at 3.0i meV. At 12, 49 and 86 Å, the same happened.", "The remaining notes are on the crystal's structure and ground state.", "The ground state's bands, in r²SCAN, touch or overlap only slightly, and that functional can close a real gap."]}, "run_times": {"this_property": ["r²SCAN single point, 2 runs (10 atoms): 6 s (4×4×4 k-mesh) and 18 s (8×8×8 k-mesh) on 4 vCPUs (AMD EPYC).", "r²SCAN relaxation (10 atoms, 6×6×6 k-mesh, 2 steps): 6 s on 16 vCPUs (AMD EPYC).", "r²SCAN DFPT electron–phonon coupling with its ground state, Boltzmann resistivity and Eliashberg equations, stopped early after an imaginary phonon, 2 runs (10 atoms, 2×2×2 q-mesh): 2.8 min (6×6×6 k-mesh) and 3.9 min (8×8×8 k-mesh) on 60 vCPUs (Intel Xeon).", "Together these used 6.8 vCPU-hours."]}}